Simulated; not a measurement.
{"formula": "BaPdSb2", "space_group": "Cmcm", "property": "electron–phonon coupling and superconductivity", "method": {"name": "Harmonic phonons and their coupling to the electrons by linear response in PBEsol, with spin–orbit coupling, and then the isotropic Eliashberg equations, with an assumed μ* of 0.13, the conventional value (arXiv:cond-mat/9604124), which we take at the phonons' root mean square energy", "program": "dft", "known_error": "In our tests on 11 heavy superconductors it gave 0.4 to 3.4 times the measured transition temperatures, and typically 0.8 times."}, "notes": ["The mesh of phonons stands for a supercell 12 Å wide. The electrons' smearing of 0.4 eV, with which the phonons were calculated, can hide a weak charge-density wave. For the sums over the Fermi surface, the phonons and their coupling were interpolated onto a much denser mesh.", "The anisotropic transition temperature is from equations that let the gap vary over the Fermi surface, and follow the density of states away from the Fermi level.", "A transition temperature of zero means that none was found down to 0.1 K.", "It's in PBEsol since we don't run r²SCAN's linear response with spin–orbit coupling."], "caution": "Some of these results are doubtful; see the notes after them.", "values": {"electron_phonon_coupling_lambda": 0.38, "lambda_by_the_element_that_moves": {"Ba": 0.09, "Pd": 0.08, "Sb": 0.21}, "three_lowest_branches_share_of_lambda_percent": 28, "most_strongly_coupled_share_of_the_zone_that_gives_half_of_lambda_percent": 38, "superconducting_temperature_K": 0.0, "superconducting_temperature_at_other_mu_star_K": {"0.10": 0.27, "0.16": 0}, "superconducting_temperature_anisotropic_K": 0.11, "sommerfeld_coefficient_with_phonon_enhancement_mJ_per_K2_per_mol_of_formula_units": 4.0, "states_of_both_spins_at_fermi_level_per_eV_per_atom": 0.3, "plasma_energy_eV": 3.4, "root_mean_square_fermi_speed_1e6_m_per_s": 0.63, "coupling_weighted_logarithmic_mean_phonon_energy_meV": 8.9, "coupling_weighted_root_mean_square_phonon_energy_meV": 11, "lambda_times_mean_square_phonon_energy_meV2": 45, "phonon_energy_below_which_half_of_lambda_lies_meV": 8.7, "highest_phonon_energy_meV": 22}, "structure": {"cell": {"a": 4.911, "b": 18.561, "c": 4.913}, "sites": [["Ba", "4c", 0, 0.1069, 0.25], ["Pd", "4c", 0, 0.3132, 0.25], ["Sb", "4c", 0, 0.4572, 0.25], ["Sb", "4c", 0, 0.7495, 0.25]], "relaxed_in": "r²SCAN+rVV10", "starting_structure": "a calculated one from the Materials Project"}, "ground_state": {"method": "r²SCAN+rVV10", "program": "dft", "energy_above_hull_meV_per_atom": 0, "magnetic_order": "none"}, "notes_on_the_results": {"notes": ["The values aren't for the structure given, but for the one to which it relaxes again in PBEsol without dispersion forces or spin–orbit coupling, where its volume is 2.1% smaller.", "With an eighth of the points on the mesh for the Fermi surface, λ comes out within 1%. The full mesh's density of states is within 3% of the converged one. The phonons' own mesh wasn't refined. The phonons were calculated directly at none of the wavevectors that would double the primitive cell, so an instability there could be missed."]}, "run_times": {"this_property": ["PBEsol single point, 2 runs (8 atoms): 6 s (48 k-points) and 15 s (400 k-points) on 4 vCPUs (AMD EPYC).", "PBEsol relaxation (8 atoms, 160 k-points, 5 steps): 12 s on 4 vCPUs (AMD EPYC).", "PBEsol relaxation (8 atoms, 400 k-points, 4 steps): 12 s on 16 vCPUs (AMD EPYC).", "PBEsol+SOC DFPT electron–phonon coupling with its ground state, Boltzmann resistivity and Eliashberg equations (8 atoms, 243 k-points, 9-point q-mesh, 4,608-point fine k- and q-mesh): 92 min on 60 vCPUs (Intel Xeon).", "Together these used 92 vCPU-hours."]}}